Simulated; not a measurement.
{"formula": "Tl3NbF8", "space_group": "P6_3mc", "property": "electric field gradients and quadrupole couplings", "method": {"name": "r²SCAN", "program": "dft", "known_error": "In our tests on 74 crystals, 83 quadrupole couplings of various elements lay typically 10% from the measured ones, and within 25% four times in five, though small ones can be far off."}, "notes": ["The gradients are for atoms at rest. Vzz is the tensor's principal value of largest size. A coupling is the size of eQVzz/h, for the isotope's tabulated quadrupole moment Q (Stone, IAEA, INDC(NDS)-0833, 2021). A site's number counts its element's sites in the structure's order.", "Spin–orbit coupling is left out, which can move the gradients at and beside Tl. In our tests it moved some heavy elements' by next to nothing, and Bi's in Bi₂Se₃ by over half.", "We haven't compared a gradient at Tl with measurement, so the known error doesn't cover it.", "The remaining notes are on the crystal's structure and ground state.", "The gap of a halide in r²SCAN is typically 25 to 35% too narrow, by our tests."], "values": {"sites": {"Tl": {"Vzz_1e21_V_per_m2": -5.4, "asymmetry": 0.27}, "Nb": {"Vzz_1e21_V_per_m2": -6.59, "asymmetry": 0.0, "Vzz_axis": "along c (towards a neighbouring F)", "isotope": "93Nb", "quadrupole_coupling_size_MHz": 51.0, "highest_NQR_line_MHz": 8.5}, "F1": {"Vzz_1e21_V_per_m2": -0.7, "asymmetry": 0.0}, "F2": {"Vzz_1e21_V_per_m2": 8.88, "asymmetry": 0.0}, "F3": {"Vzz_1e21_V_per_m2": 7.76, "asymmetry": 0.61}, "F4": {"Vzz_1e21_V_per_m2": 7.45, "asymmetry": 0.14}}}, "structure": {"cell": {"a": 8.563, "c": 6.523}, "sites": [["Tl", "6c", 0.1538, 0.8462, 0], ["Nb", "2b", "1/3", "2/3", 0.4943], ["F", "2a", 0, 0, 0.2605], ["F", "2b", "1/3", "2/3", 0.7928], ["F", "6c", 0.2045, 0.7955, 0.5706], ["F", "6c", 0.4344, 0.5656, 0.3012]], "relaxed_in": "r²SCAN", "starting_structure": "a guess, made by putting other elements into another crystal's structure, and relaxing or resizing it with learned potentials"}, "ground_state": {"method": "r²SCAN", "program": "dft", "energy_above_hull_meV_per_atom": 0, "magnetic_order": "none"}, "notes_on_the_results": {"notes": ["By Löwdin's projections, Nb's d orbitals hold 2.64 electrons, and dxy + dx²−y² − (dxz + dyz)/2 − dz² is −0.04, with z along the axis of Vzz. These counts move charge from anions to cations, so they compare only between sites with like neighbours, and to about 0.03 electron. A positive imbalance makes Vzz more positive, but uneven p orbitals, which aren't counted, often outweigh it."]}, "run_times": {"this_property": ["r²SCAN single point with electric field gradients (24 atoms, 150 k-points): 70 s on 4 vCPUs (Intel Xeon).", "r²SCAN single point (24 atoms, 150 k-points): 69 s on 4 vCPUs (Intel Xeon).", "Together these used 9.3 vCPU-minutes."]}}